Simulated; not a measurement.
{"formula": "Sr3Al2SnSi", "space_group": "Imm2", "property": "electric field gradients and quadrupole couplings", "method": {"name": "r²SCAN", "program": "dft", "known_error": "In our tests on 74 crystals, 83 quadrupole couplings of various elements lay typically 10% from the measured ones, and within 25% four times in five, though small ones can be far off."}, "notes": ["The gradients are for atoms at rest. Vzz is the tensor's principal value of largest size. A coupling is the size of eQVzz/h, for the isotope's tabulated quadrupole moment Q (Stone, IAEA, INDC(NDS)-0833, 2021). A site's number counts its element's sites in the structure's order.", "Spin–orbit coupling is left out, which can move the gradients at and beside Sn. In our tests it moved some heavy elements' by next to nothing, and Bi's in Bi₂Se₃ by over half."], "caution": "Some of these results are doubtful; see the notes after them.", "structure": {"cell": {"a": 4.348, "b": 4.925, "c": 19.573}, "sites": [["Sr", "2a", 0, 0, 0], ["Sr", "2a", 0, 0, 0.3679], ["Sr", "2b", 0, 0.5, 0.6783], ["Al", "2b", 0, 0.5, 0.1125], ["Al", "2b", 0, 0.5, 0.2424], ["Sn", "2a", 0, 0, 0.8226], ["Si", "2a", 0, 0, 0.5431]], "relaxed_in": "r²SCAN", "starting_structure": "a calculated one from the Open Quantum Materials Database"}, "values": {"sites": {"Sr1": {"Vzz_1e21_V_per_m2": 0.14, "asymmetry": 0.92, "isotope": "87Sr", "quadrupole_coupling_size_MHz": 1.04, "highest_NQR_line_MHz": 0.162}, "Sr2": {"Vzz_1e21_V_per_m2": -0.72, "asymmetry": 0.13, "isotope": "87Sr", "quadrupole_coupling_size_MHz": 5.28, "highest_NQR_line_MHz": 0.879}, "Sr3": {"Vzz_1e21_V_per_m2": -3.12, "asymmetry": 0.55, "isotope": "87Sr", "quadrupole_coupling_size_MHz": 23.0, "highest_NQR_line_MHz": 3.74}, "Al1": {"Vzz_1e21_V_per_m2": -1.09, "asymmetry": 0.42, "Vzz_axis": "along c (towards a neighbouring Al)", "isotope": "27Al", "quadrupole_coupling_size_MHz": 3.88, "highest_NQR_line_MHz": 1.13}, "Al2": {"Vzz_1e21_V_per_m2": -1.56, "asymmetry": 0.51, "Vzz_axis": "along c (towards a neighbouring Al)", "isotope": "27Al", "quadrupole_coupling_size_MHz": 5.52, "highest_NQR_line_MHz": 1.58}, "Sn": {"Vzz_1e21_V_per_m2": -3.4, "asymmetry": 0.41}, "Si": {"Vzz_1e21_V_per_m2": 0.92, "asymmetry": 0.56}}}, "ground_state": {"method": "r²SCAN", "program": "dft", "energy_above_hull_meV_per_atom": 15, "magnetic_order": "none"}, "notes_on_the_results": {"notes": ["By Löwdin's projections, Al1's p orbital along the axis of Vzz holds 0.76 electrons, and the two across it 0.76 each on average; Al2's p orbital along the axis of Vzz holds 0.78 electrons, and the two across it 0.75 each on average. These counts move charge from anions to cations, so they compare only between sites with like neighbours, and to about 0.03 electron. In our tests an imbalance of under 0.2 electron followed the gradient poorly.", "At Sr1, Sr2, Sr3, Sn and Si, a coarser mesh of k-points may change the gradient by up to a quarter, or by 0.04 × 10²¹ V/m² where it is small.", "Where the asymmetry is near 1, Vzz's sign and axis say little."]}, "run_times": {"this_property": ["r²SCAN single point with electric field gradients, 2 runs (7 atoms): 11 s (1,125 k-points) and 19 s (2,160 k-points) on 16 vCPUs (AMD EPYC).", "r²SCAN single point (7 atoms, 480 k-points): 32 s on 4 vCPUs (AMD EPYC).", "Together these used 10 vCPU-minutes."]}}